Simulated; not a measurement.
{"formula": "SrMg3Ge2", "space_group": "C2/m", "property": "orbital make-up of the electronic states", "method": {"name": "r²SCAN, with Löwdin's projections of the states", "program": "our DFT code", "known_error": "In our tests on 61 crystals, our DFT code and VASP agreed within 0.05 eV on a centre and 1 point on a share nine times in ten, but another choice of orbitals often changes a share by 10 to 60% of itself, and typically moves a centre by 0.1 eV, or by 0.3 for an early metal's d and 0.7 for a metal's p."}, "notes": ["Our DFT code projects the states on free atoms' orbitals, made orthogonal by Löwdin's method, and our own script averages over energy, so counts and shares are approximate.", "A shell's centre is the mean energy of the middle 80% of its filled states, over all its element's atoms, and its marks are the means around their 10% and 90% points. Its count includes its share of the bonds, so a formally empty shell has one too.", "Energies are from the Fermi level, and states are counted down to −17 eV. A shell may have gaps between its marks, so its centre is a mean and needn't be a level. Weight in a distant band can pull a mark far out, and the centre too.", "Densities of states are of both spins, and are converged to about 5%, except beside narrow peaks and in dips. Those at the Fermi level are averaged over about 0.1 eV, so beside a steep edge they take in its tail.", "The rest of the states lies in shells that aren't named, such as most elements' outer s, or in no orbital, as between the atoms. Most metals' empty p shells aren't projected on, so their neighbours' counts and shares take in part of that weight.", "The empty d shell of Sr is projected on for the shares, and not for the counts.", "The d shell of Sr is wide enough to take in part of the neighbours' states, so its weight at the Fermi level can be too high."], "values": {"filled_shells": {"Ge 4s": {"electrons_per_atom": 1.7, "centre_eV": -8.19, "lower_mark_eV": -9.2, "upper_mark_eV": -4.7}, "Ge 4p": {"electrons_per_atom": 4.3, "centre_eV": -1.99, "lower_mark_eV": -4.1, "upper_mark_eV": -0.5}}, "states_at_the_fermi_level_per_eV_per_atom": 0.29, "mean_states_per_eV_per_atom_in_ranges_from_the_fermi_level": {"−1.5 to 0 eV": 0.49, "−0.3 to 0 eV": 0.37, "0 to 0.3 eV": 0.21, "0 to 1.5 eV": 0.19}, "shares_at_the_fermi_level_percent": {"Ge 4p": 69, "Sr 4d": 14, "Ge 4s": 1, "the rest": 16}, "states_at_the_fermi_level_per_eV_per_atom_of_its_element": {"Sr 4d": 0.25, "Ge 4s": 0.012, "Ge 4p": 0.6}}, "structure": {"cell": {"a": 17.956, "b": 4.374, "c": 10.989, "beta": 104.04}, "sites": [["Sr", "2a", 0, 0, 0], ["Sr", "4i", 0.1543, 0, 0.7042], ["Mg", "2d", 0, 0.5, 0.5], ["Mg", "4i", 0.0426, 0, 0.3422], ["Mg", "4i", 0.214, 0, 0.3931], ["Mg", "4i", 0.3229, 0, 0.0264], ["Mg", "4i", 0.3762, 0, 0.7872], ["Ge", "4i", 0.1971, 0, 0.1359], ["Ge", "4i", 0.3567, 0, 0.5329], ["Ge", "4i", 0.4667, 0, 0.2101]], "relaxed_in": "r²SCAN", "starting_structure": "a calculated one from the Alexandria database"}, "ground_state": {"method": "r²SCAN", "program": "our DFT code", "energy_above_hull_meV_per_atom": 51, "magnetic_order": "none"}, "notes_on_the_results": {"notes": ["Within 1.5 eV of the Fermi level the density of states, per eV and atom and averaged over about 0.1 eV, is highest (0.65) at −1.40 eV. Within 1.5 eV of the Fermi level it is lowest (0.078) at +0.60 eV."]}, "run_times": {"this_property": ["Our DFT code, r²SCAN single point with density of states, 2 runs (18 atoms, 324 k-points, 1,792-point k-mesh for the density of states): 2.1 to 2.5 min each on 16 vCPUs (AMD EPYC).", "Of these, the runs added for the analysis of the shells (methods run: r²SCAN) used 34 vCPU-minutes.", "Of these, the runs added for the analysis of the Fermi level (methods run: r²SCAN) used 40 vCPU-minutes.", "A calculation may also rest on runs that weren't added for it."]}}